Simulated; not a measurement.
{"formula": "MgHgSe2", "space_group": "R3m", "property": "vacancy", "of": {"defect": "Hg vacancy", "charge": 0}, "method": {"name": "r²SCAN+rVV10 supercell, relaxed in a fixed cell", "program": "dft", "known_error": "In 25 pure metals the vacancy's energy was 0.3 eV from the measured one on average and up to 1.1 eV off, and five vacancies other than O's in compounds with a gap were 0.2 to 1.1 eV too low; no alloy or metallic compound was checked, and of magnetic compounds only two oxides, whose O vacancies were 0.3 and 0.9 eV too high."}, "notes": ["It is in a supercell of 64 atoms that repeats every 12.1 Å.", "In the compound the chemical potential of Hg is at most its element's, and wherever it is lower, the vacancy costs less by as much.", "Only the neutral defect was calculated, though in a crystal with a gap a charged one may cost less.", "The values leave out spin–orbit coupling.", "The remaining notes are on the crystal's structure and ground state.", "Without spin–orbit coupling, a narrow gap in r²SCAN+rVV10 of a compound of Sb, Te, Hg or Tl can be too wide as well as too narrow."], "caution": "Some of these results are doubtful; see the notes after them.", "values": {"formation_energy_with_its_atom_put_in_its_element_eV": 2.25, "element_as": "solid Hg (space group R-3m)", "change_of_net_moment_muB": 0.0}, "structure": {"cell": {"a": 4.284, "c": 20.745}, "sites": [["Mg", "3a", 0, 0, 0], ["Hg", "3a", 0, 0, 0.4967], ["Se", "3a", 0, 0, 0.3684], ["Se", "3a", 0, 0, 0.876]], "relaxed_in": "r²SCAN+rVV10", "starting_structure": "a calculated one from the Alexandria database"}, "ground_state": {"method": "r²SCAN+rVV10", "program": "dft", "energy_above_hull_meV_per_atom": 36, "magnetic_order": "none"}, "notes_on_the_results": {"notes": ["With no atom moved, it would take 2.89 eV in a run without spin, and perhaps far less with spin.", "Relaxing moves the nearest atoms: 4 Se by 0.11 to 0.73 Å inwards. The distances that shorten by 0.4 Å or more, to under 3.6 Å, are 1 Se–Se from 4.28 to 2.41 Å and 2 Se–Se from 4.28 to 3.57 Å.", "The crystal's gap in r²SCAN+rVV10 is 0.64 eV, and the vacancy leaves no level deep in it, and no free electrons or holes.", "A learned potential (PET-OMat) gave DFT its first guess. It also pushed the atoms around this vacancy to look for other minima, and the lowest that it reached in that way led DFT to the form that counts. Such a search can miss a still lower one. Two further starting structures for DFT had a new bond between two of the vacancy's anions. Those gave no clearly lower form. Also relaxed: the same site from its first guess, 0.07 eV higher (its largest move is Se's 0.36 Å); the same site from a starting structure with bonded anions, 0.47 eV higher (its largest move is Se's 1.43 Å and its shortest new contact is Se–Se at 2.43 Å)."]}, "run_times": {"this_property": ["The learned potential PET-OMat, relaxations of a supercell with a vacancy (63 atoms, 1 defect position): 54 s on 16 vCPUs (AMD EPYC).", "r²SCAN+rVV10 relaxation in a fixed cell, 6 runs (2×2×2 k-mesh): from 48 s (63 atoms, 5 steps) to 91 s (63 atoms, 8 steps) on 16 vCPUs (AMD EPYC), summing to 6.5 min.", "r²SCAN+rVV10 single point, 13 runs (63 atoms): from 23 s (2×2×2 k-mesh) to 82 s (2×2×2 k-mesh, spin-polarised) on 16 vCPUs, summing to 13 min.", "r²SCAN+rVV10 single point, 2 runs (4 atoms): 6 s (128 k-points) and 9 s (432 k-points) on 4 vCPUs (AMD EPYC).", "Together these used 5.4 vCPU-hours.", "Its runs, timed or not, include those on the perfect crystal, but not any shared ones behind its element's energy."]}}